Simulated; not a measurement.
{"formula": "CaHfNbIr2", "space_group": "I-4m2", "property": "electric field gradients and quadrupole couplings", "method": {"name": "r²SCAN", "program": "dft", "known_error": "These runs use's own PAW data, which differ from the ground state's."}, "notes": ["The gradients are for atoms at rest. Vzz is the tensor's principal value of largest size. A coupling is the size of eQVzz/h, for the isotope's tabulated quadrupole moment Q (Stone, IAEA, INDC(NDS)-0833, 2021).", "Spin–orbit coupling is left out, which can move the gradients at and beside Hf and Ir. In our tests it moved some heavy elements' by next to nothing, and Bi's in Bi₂Se₃ by over half."], "caution": "Some of these results are doubtful; see the notes after them.", "values": {"sites": {"Ca": {"Vzz_1e21_V_per_m2": 1.7, "asymmetry": 0.0, "isotope": "43Ca", "quadrupole_coupling_size_MHz": 1.68, "highest_NQR_line_MHz": 0.36}, "Hf": {"Vzz_1e21_V_per_m2": 27.3, "asymmetry": 0.0, "isotope": "177Hf", "quadrupole_coupling_size_MHz": 2225, "highest_NQR_line_MHz": 477}, "Nb": {"Vzz_1e21_V_per_m2": 7.71, "asymmetry": 0.0, "isotope": "93Nb", "quadrupole_coupling_size_MHz": 59.6, "highest_NQR_line_MHz": 9.94}, "Ir": {"Vzz_1e21_V_per_m2": -23.7, "asymmetry": 0.22, "Vzz_axis": "along c (towards a neighbouring Ir)", "isotope": "191Ir", "quadrupole_coupling_size_MHz": 468, "highest_NQR_line_MHz": 236}}}, "structure": {"cell": {"a": 4.463, "c": 10.661}, "sites": [["Ca", "2a", 0, 0, 0], ["Hf", "2c", 0, 0.5, 0.25], ["Nb", "2d", 0, 0.5, 0.75], ["Ir", "4e", 0, 0, 0.3797]], "relaxed_in": "r²SCAN", "starting_structure": "a calculated one from the Alexandria database"}, "ground_state": {"method": "r²SCAN", "program": "dft", "energy_above_hull_meV_per_atom": 8, "magnetic_order": "none"}, "notes_on_the_results": {"notes": ["By Löwdin's projections in the DFT code, Ir's d orbitals hold 7.95 electrons, and dxy + dx²−y² − (dxz + dyz)/2 − dz² is +0.02, with z along the axis of Vzz. These counts move charge from anions to cations, so they compare only between sites with like neighbours, and to about 0.03 electron. A positive imbalance makes Vzz more positive, but uneven p orbitals, which aren't counted, often outweigh it.", "The gradient at Ir is less sure than the known error says.", "At Ca, Hf and Nb, a coarser mesh of k-points may change the gradient by up to a quarter, or by 0.04 × 10²¹ V/m² where it is small."]}, "run_times": {"this_property": ["r²SCAN single point with electric field gradients (5 atoms, 3,888 k-points): 2.5 min on 4 vCPUs (Intel Xeon).", "r²SCAN single point with electric field gradients on a coarser k-mesh as a check (5 atoms, 1,728 k-points): 90 s on 4 vCPUs (Intel Xeon).", "r²SCAN single point (5 atoms, 864 k-points): 27 s on 4 vCPUs (AMD EPYC).", "Together these used 18 vCPU-minutes."]}}